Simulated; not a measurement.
{"series": "Knocking atoms off Si₀.₅Ge₀.₅(100)-(2×1), with one H on each dimer atom, then modified (H replaced by Cl: 6 in the cell, or 4.9 per nm²), along the normal", "what_changes": "the kicked atoms", "about": "These values are gathered from the members' own records, and the series may have further members that aren't given here. A pair of members is compared in the methods that have both. The methods disagree on it if two put it in opposite orders, each by more than any stated margin, and it's otherwise too close to tell if one is within that margin. Signs are counted likewise. A percentage is null where the mean size is within the margin. Agreement between methods doesn't show that they're right.", "quantities": [{"quantity": "the least kick that takes it off, in eV", "methods_and_checks": ["Molecular dynamics in r²SCAN in VASP, on few k-points, with each threshold found to within 3%. Where surfaces are compared, each has one site, chosen for its few bonds to the host, and beside a foreign atom if any is. It needn't be the easiest site. A group's atoms all get the same velocity, and the threshold for a recoil of just one of them could be quite different. A sample was searched again in other functionals. Three thresholds in r²SCAN were checked against electron-beam damage. A threshold's largest part is the energy to free an atom, which was checked by 24 elements' cohesive energies, without zero-point or spin–orbit terms. In r²SCAN those are a mean of 0.36 eV (6%) off, and the differences between elements 0.51 eV (25%), of which 94% have the right sign. The three thresholds meet the marks that were set beforehand, and those differences miss theirs, of 20%. Neither check has a surface of this sort, so it's unchecked."], "members": [{"member": "Cl from atom 78, with 1 bond to Ge", "r²SCAN": 3.92}, {"member": "GeCl from atom 67, with 3 bonds to Ge and Si", "r²SCAN": 6.83}, {"member": "GeCl from atom 69, with 3 bonds to Ge and Si", "r²SCAN": 7.11}, {"member": "SiCl from atom 68, with 3 bonds to Ge", "note": "After a weaker kick it comes back while moving fast sideways, and might then bounce off.", "r²SCAN": 7.66}]}, {"quantity": "the frozen removal energy, in eV", "methods_and_checks": ["In VASP, on few k-points. The energy to take the kicked atoms far away with every atom frozen, theirs and the slab's, as single points on the r²SCAN structure. The slab and the free atoms are each neutral, and each the lowest that a few starting spins led to. The other methods start from r²SCAN's electronic states, and only rVV10 has long-range dispersion. Nothing relaxes, so it's more than a desorption energy. It can't be measured."], "members": [{"member": "Cl from atom 78, with 1 bond to Ge", "r²SCAN": 3.58, "r²SCAN+rVV10": 3.69, "PBEsol": 3.83, "RPBE": 3.3, "HSE06": 3.56}, {"member": "GeCl from atom 67, with 3 bonds to Ge and Si", "r²SCAN": 5.09, "r²SCAN+rVV10": 5.36, "PBEsol": 5.02, "RPBE": 4.08, "HSE06": 5.13}, {"member": "GeCl from atom 69, with 3 bonds to Ge and Si", "r²SCAN": 5.23, "r²SCAN+rVV10": 5.49, "PBEsol": 5.18, "RPBE": 4.25, "HSE06": 5.27}, {"member": "SiCl from atom 68, with 3 bonds to Ge", "r²SCAN": 5.79, "r²SCAN+rVV10": 6.03, "PBEsol": 5.72, "RPBE": 4.83, "HSE06": 5.84}], "agreement": {"margin": 0.1, "all methods": {"on_each_member's_sign": {"agree": 4, "disagree": 0}, "on_each_pair's_order": {"agree": 6, "disagree": 0}}, "r²SCAN+rVV10 against r²SCAN": {"on_each_member's_sign": {"agree": 4, "disagree": 0}, "on_each_pair's_order": {"agree": 6, "disagree": 0}, "mean_difference": 0.22, "mean_absolute_difference_as_percent_of_the_mean_size": 4.5, "mean_absolute_difference_in_changes_between_members_as_percent_of_their_mean_size": 7.4}, "PBEsol against r²SCAN": {"on_each_member's_sign": {"agree": 4, "disagree": 0}, "on_each_pair's_order": {"agree": 6, "disagree": 0}, "mean_difference": 0.015, "mean_absolute_difference_as_percent_of_the_mean_size": 2.2, "mean_absolute_difference_in_changes_between_members_as_percent_of_their_mean_size": 14.5}, "RPBE against r²SCAN": {"on_each_member's_sign": {"agree": 4, "disagree": 0}, "on_each_pair's_order": {"agree": 6, "disagree": 0}, "mean_difference": -0.808, "mean_absolute_difference_as_percent_of_the_mean_size": 16.4, "mean_absolute_difference_in_changes_between_members_as_percent_of_their_mean_size": 32.6}, "HSE06 against r²SCAN": {"on_each_member's_sign": {"agree": 4, "disagree": 0}, "on_each_pair's_order": {"agree": 6, "disagree": 0}, "mean_difference": 0.0275, "mean_absolute_difference_as_percent_of_the_mean_size": 0.8, "mean_absolute_difference_in_changes_between_members_as_percent_of_their_mean_size": 3.1}}}]}